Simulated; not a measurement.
{"formula": "BaNbF7", "space_group": "P2_1/m", "property": "lattice thermal conductivity", "of": {"temperature_K": 300}, "method": {"name": "the phonons' Boltzmann equation with three-phonon, four-phonon and isotope scattering, and wave-like tunnelling between branches, on forces from r²SCAN", "program": "The DFT code, phono3py 4.13 and FourPhonon 1.3, with our own scripts for the force constants", "known_error": "In our test of r²SCAN near 300 K on 7 crystals with such strongly damped phonons, it was typically a factor of 1.4 from the measured value, and mostly too low."}, "notes": ["The crystal is taken as perfectly ordered, and any mixing of its elements on one kind of site, as in a solid solution, would usually lower the conductivity, and greatly if their masses differ widely.", "The conductivity is a mean over directions, for the perfect lattice as it is at 0 K, whether or not that survives to this temperature.", "The force constants were fitted to the forces in 78 randomly displaced supercells, with Born charges found by perturbation theory with r²SCAN.", "The strongest bonds set the cubic forces' share, which says little of a loosely held atom.", "The carriers' medians are weighted by the heat that each mode carries, and that of the free path needn't be the product of the other two. These medians follow whichever modes still carry the heat, so more scattering can raise them.", "Branches are counted from the lowest at each wavevector.", "The phonons' mesh has 441 wavevectors, and a listed mode's share of the heat is that of all its equivalent wavevectors together. The modes nearest Γ also stand for the longer waves that the mesh misses, so their shares, and those of the lowest frequencies, depend on the mesh. The four-phonon rates are sampled at random, so the lifetime and share of a mode that is scattered mostly that way can be far off.", "Tunnelling between branches is in the conductivity, and is left out of the shares of the heat and of the medians.", "An element's sites are numbered in the order in which the structure lists them.", "Wavevectors q are in the reciprocal axes of the conventional cell.", "The remaining notes are on the crystal's structure and ground state.", "The gap of a halide in r²SCAN is typically 25 to 35% too narrow, by our tests."], "caution": "Some of these results are doubtful; see the notes after them.", "structure": {"cell": {"a": 4.989, "b": 7.508, "c": 7.003, "beta": 94.12}, "sites": [["Ba", "2e", 0.0343, 0.25, 0.313], ["Nb", "2e", 0.4566, 0.25, 0.7832], ["F", "2e", 0.1582, 0.25, 0.9426], ["F", "2e", 0.5787, 0.25, 0.5182], ["F", "2e", 0.6254, 0.25, 0.0447], ["F", "4f", 0.1967, 0.0797, 0.6466], ["F", "4f", 0.3336, 0.5364, 0.2112]], "relaxed_in": "r²SCAN", "starting_structure": "a guess, made by putting other elements into a known structure and scaling its cell"}, "values": {"conductivity_W_per_m_K": 0.81, "conductivity_by_axis_W_per_m_K": {"a": 0.73, "b": 0.81, "c": 0.89}, "isotopically_pure_conductivity_W_per_m_K": 0.81, "conductivity_in_100_nm_grains_W_per_m_K": 0.78, "conductivity_by_axis_within_one_100_nm_grain_W_per_m_K": {"a": 0.7, "b": 0.79, "c": 0.84}, "frequency_below_which_heat_is_carried_in_100_nm_grains_cm-1": {"50%": 59, "90%": 519}, "percent_of_heat_by_the_lowest_three_branches_in_100_nm_grains": 47, "lattice_thermal_diffusivity_mm2_per_s": 0.34, "isochoric_heat_capacity_MJ_per_m3_K": 2.38, "heat_carriers": {"median_free_path_nm": 1.7, "median_speed_km_per_s": 1.8, "median_lifetime_ps": 1.1, "percent_of_heat_capacity_that_carries_half_the_heat": 2.2}, "frequency_below_which_heat_is_carried_cm-1": {"50%": 55, "90%": 465}, "percent_of_heat_by_frequency_cm-1": {"0 to 100": 69, "100 to 200": 10, "200 to 300": 3, "300 to 400": 6, "400 to 500": 3, "500 to 600": 5, "over 600": 5}, "percent_of_heat_by_branch": {"1": 21, "2": 23, "3": 7, "4": 6, "5": 4, "6": 1, "7 to 54": 38}, "modes_that_carry_the_most_heat": [{"branch": 2, "at": "q = (1/9, 0, 0)", "equivalent_wavevectors": 2, "frequency_cm-1": 21, "speed_km_per_s": 2.9, "lifetime_ps": 9.1, "percent_of_heat": 2.4}, {"branch": 2, "at": "q = (0, 0, 1/7)", "equivalent_wavevectors": 2, "frequency_cm-1": 18, "speed_km_per_s": 2.7, "lifetime_ps": 12, "percent_of_heat": 2.3}, {"branch": 2, "at": "q = (1/9, 1/7, 0)", "equivalent_wavevectors": 4, "frequency_cm-1": 24, "speed_km_per_s": 2.8, "lifetime_ps": 6.1, "percent_of_heat": 2.3}, {"branch": 1, "at": "q = (0, 0, 1/7)", "equivalent_wavevectors": 2, "frequency_cm-1": 14, "speed_km_per_s": 2.2, "lifetime_ps": 14, "percent_of_heat": 1.9}, {"branch": 2, "at": "q = (0, 1/7, 0)", "equivalent_wavevectors": 2, "frequency_cm-1": 16, "speed_km_per_s": 2.4, "lifetime_ps": 12, "percent_of_heat": 1.8}, {"branch": 1, "at": "q = (1/9, 0, −1/7)", "equivalent_wavevectors": 2, "frequency_cm-1": 20, "speed_km_per_s": 2.2, "lifetime_ps": 14, "percent_of_heat": 1.7}, {"branch": 2, "at": "q = (0, 1/7, 1/7)", "equivalent_wavevectors": 4, "frequency_cm-1": 25, "speed_km_per_s": 2.7, "lifetime_ps": 4.8, "percent_of_heat": 1.6}, {"branch": 1, "at": "q = (1/9, 1/7, −1/7)", "equivalent_wavevectors": 4, "frequency_cm-1": 22, "speed_km_per_s": 2.1, "lifetime_ps": 7.8, "percent_of_heat": 1.6}], "heat_capacity_weighted_anharmonic_linewidth_percent_of_frequency": 7.8, "that_linewidth_without_four_phonon_scattering_percent": 3.9, "cubic_forces_at_classical_thermal_displacements_percent_of_harmonic": 17, "four_phonon_percent_of_heat_carrying_phonons_scattering": 34, "tunnelling_percent_of_conductivity": 41}, "ground_state": {"method": "r²SCAN", "program": "dft", "energy_above_hull_meV_per_atom": 8, "magnetic_order": "none"}, "notes_on_the_results": {"notes": ["The conductivity would be 48% higher without four-phonon scattering, and unchanged in the relaxation-time approximation.", "Our own correction for the longest sound waves, which phono3py's mesh samples poorly, gives 6% of the conductivity.", "The grains' walls are taken to scatter every phonon. The conductivity in grains includes 0.33 W/(m K) of tunnelling, which was calculated again with the walls' scattering added to the modes' widths. The values by axis within one grain include tunnelling.", "Tunnelling isn't calculated again for the mean values without four-phonon scattering and with one isotope of each element, but is held at 0.33 W/(m K).", "By the fitted force constants, the lowest optical mode at Γ is 31 cm⁻¹, with 88% of its kinetic energy on F (36% on F5 and 22% on F3); and the lowest mode of the waves that double the cell, at q = (0, 1/2, 0), is 37 cm⁻¹, with 38% of its kinetic energy on F (12% on F5), 37% on Ba and 25% on Nb. Under 40 cm⁻¹ the fit can be off by tens of cm⁻¹, and can hide a weak instability. A mode can be low because its atoms are heavy, so these shares needn't show which atom is held most loosely.", "At 300 K its phonons are strongly damped. Heat then also shifts their frequencies, which is left out, and can change the value by a third or more.", "A separate calculation of its harmonic spectrum, by frozen waves, found no imaginary mode at its own wavevectors.", "The remaining notes are on the crystal's structure and ground state.", "The crystal lies 8 meV per atom above another structure of this formula, one built by analogy with a form of BaTaF₇, in space group Pa-3."]}, "run_times": {"this_property": ["Drawing of randomly displaced supercells: 2 s on 4 vCPUs (AMD EPYC).", "r²SCAN single point, 72 runs: from 8 s (54 atoms, 2×2×2 k-mesh) to 22 s (90 atoms, 6 k-points) on 16 vCPUs (AMD EPYC), summing to 16 min.", "r²SCAN single point, 10 runs: from 14 s (54 atoms, 4 k-points) to 21 s (54 atoms, 6 k-points) on 4 vCPUs (AMD EPYC), summing to 2.9 min.", "r²SCAN DFPT permittivity and Born charges with their ground state (18 atoms, 45 k-points, further k-points of its own for the field's response): 7 s on 16 vCPUs (AMD EPYC).", "phono3py and FourPhonon, phonon Boltzmann transport with three-phonon scattering and randomly sampled four-phonon processes, after a fit of force constants to given forces (18 atoms, 441 three-phonon q-points): 7.5 min on 16 vCPUs (Intel Xeon).", "Together these used 6.4 vCPU-hours."]}}